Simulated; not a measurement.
{"material": "amorphous Si₀.₉Al₀.₁O₁.₄₂N₀.₃₅ on Si₃Ge", "family": "amorphous insulators on silicon, germanium and other cubic channels", "design": {"channel": "Si3Ge", "host": "Si", "guest": "Al", "share": 0.1, "nitrogen": 0.2}, "what": "one periodic stack of amorphous Si₀.₉Al₀.₁O₁.₄₂N₀.₃₅ and Si₃Ge(001), with two interfaces", "formula": "Al5Ge24N21O82Si109", "method": "A stack is periodic, with two abrupt interfaces on Si₃Ge(001), and has no native oxide, interlayer, hydrogen or fixed charge. The insulator has just enough extra anions to take the electrons of the faces' cut bonds. The channel is an unstrained, ordered cell of eight atoms, and not a random alloy. The insulator was melted and quenched between the faces by the learned potential PET-MAD, with every mass set to 25 u, under restraints that keep the channel whole, its back bonds free of anions, the anions apart and the film unpolarised. Then r²SCAN relaxed it for up to about eight steps at one k-point, with the channel's inner planes held, and lined up the two sides by the potentials at their atoms. The insulator's edges are medians over 6 cells of the glass alone, which PET-MAD quenched and r²SCAN relaxed. They are from PBE0 with 1/ε∞ of exact exchange, in one snapshot of PET-MAD's zero-point and 300 K vibrations. The channel's edges are HSE06's at r²SCAN's lattice, with the valence edge raised as spin–orbit coupling raises r²SCAN's. The code is our DFT code, but for the channel's lattice and spin–orbit shift and the glass's ε∞, which are VASP's.", "check_against_measurements": {"summary": "This method failed its check, against internal photoemission from one group on 12 channels and photoemission from seven groups on silicon. Between channels, a change in the insulator's conduction edge over the channel's valence edge was 0.68 eV off (root mean square), where 0.5 was allowed and predicting no change gives 0.70. A change of insulator was 0.69 eV off for electrons, against 0.64, and 0.87 for holes, against 0.92. Without silica, both were about twice as far off as predicting no change. Against internal photoemission, the conduction edges of insulators other than silica lay 0.5 eV too low on silicon, on average, and 0.5 eV too high on germanium. Barriers for holes were 0.7 eV too high on average, and Al₂O₃'s and HfO₂'s on silicon 0.9 to 2.3 eV too high. Nine of the alloy channels weren't compared, SiGe among them. The channel's gap, which the barrier for electrons subtracts, is unchecked, as are the density, the permittivity and the bonds.", "properties": {}}, "caveats": ["The potential feels no long-range field, and it sets where the ions near the interface end up, and so the interface's dipole. Melting eight pairs again in r²SCAN moved their mean barriers by up to 0.7 eV, and the standard errors leave that out.", "A stack has a gap if r²SCAN gives it over 0.3 eV at its one k-point. The others are averaged in, and the mean is unsound if they are the majority.", "By our own rule, a cell is partly crystallised if its cations' strongest Bragg peak is over half a perfect crystal's. Glassy ones have 0.15 to 0.4 of it, and some lie between.", "The hybrid's gaps of these glasses can miss those of real films by about 2 eV either way. Silica's is 9.9 eV against a measured 8.9 (Afanas'ev and Stesmans, 2000)."], "against_photoemission": "This very pair wasn't compared. In the check's SiO₂ on Si, the insulator's conduction edge over the channel's valence edge is 0.11 eV below the median of 3 series of measurements (whose values span 0.2 eV), and the barrier for holes is 1.13 eV above the median of 5 series of measurements (whose values span 0.5 eV). Nitrogen moves the valence edge, and this design may miss by another amount.", "this_stack": {"electron_barrier_ev": 4.339, "hole_barrier_ev": 1.972, "r2scan_gap_at_one_k_point_ev": 0.421}, "mean_of_all_stacks": {"electron_barrier_ev": null, "hole_barrier_ev": null, "percent_with_a_gap": 40.0}, "partly_crystallised": false, "strongest_bragg_peak_of_the_cations": 0.194, "mean_atom_of_the_channel_faces": {"bonds_to_insulator_anions": 1.938, "bonds_to_insulator_cations": 0.0, "bonds_along_the_face": 0.125, "share_with_under_four_bonds": 0.0}, "largest_force_left_ev_angstrom": 0.247, "quench_ps": 13.8, "structure_from_learned_potential": {"lattice_angstrom": [[10.99, 0.0, 0.0], [0.0, 10.99, 0.0], [0.0, 0.0, 34.092]], "sites_fractional": [["Si", 0.0399, 0.0766, 0.4179], ["Si", 0.223, 0.1928, 0.405], ["Si", 0.052, 0.5182, 0.4056], ["Si", 0.2382, 0.7412, 0.4065], ["Si", 0.5272, 0.0116, 0.3958], ["Si", 0.7159, 0.2294, 0.3992], ["Si", 0.5299, 0.5317, 0.4046], ["Si", 0.7372, 0.7383, 0.4101], ["Ge", 0.1378, 0.3629, 0.3646], ["Si", 0.3748, 0.1178, 0.3622], ["Ge", 0.1165, 0.8848, 0.3684], ["Si", 0.3814, 0.6349, 0.3652], ["Ge", 0.6186, 0.3808, 0.3622], ["Si", 0.8828, 0.1265, 0.3668], ["Ge", 0.64, 0.8654, 0.3608], ["Si", 0.8843, 0.6255, 0.3702], ["Si", 0.9998, 0.2505, 0.3235], ["Ge", 0.2461, 0.9949, 0.3226], ["Si", 1.0, 0.751, 0.3256], ["Ge", 0.2581, 0.5018, 0.3238], ["Si", 0.4945, 0.251, 0.3226], ["Ge", 0.7607, 0.0032, 0.3226], ["Si", 0.5013, 0.7519, 0.322], ["Ge", 0.7585, 0.5045, 0.3244], ["Si", 0.1236, 0.1264, 0.2821], ["Si", 0.3764, 0.3736, 0.2821], ["Si", 0.1236, 0.6264, 0.2821], ["Si", 0.3764, 0.8736, 0.2821], ["Si", 0.6236, 0.1264, 0.2821], ["Si", 0.8764, 0.3736, 0.2821], ["Si", 0.6236, 0.6264, 0.2821], ["Si", 0.8764, 0.8736, 0.2821], ["Si", 0.9986, 0.0014, 0.2427], ["Si", 0.2514, 0.2486, 0.2427], ["Si", 0.9986, 0.5014, 0.2427], ["Si", 0.2514, 0.7486, 0.2427], ["Si", 0.4986, 0.0014, 0.2427], ["Si", 0.7514, 0.2486, 0.2427], ["Si", 0.4986, 0.5014, 0.2427], ["Si", 0.7514, 0.7486, 0.2427], ["Ge", 0.1236, 0.3736, 0.2024], ["Si", 0.3764, 0.1264, 0.2024], ["Ge", 0.1236, 0.8736, 0.2024], ["Si", 0.3764, 0.6264, 0.2024], ["Ge", 0.6236, 0.3736, 0.2024], ["Si", 0.8764, 0.1264, 0.2024], ["Ge", 0.6236, 0.8736, 0.2024], ["Si", 0.8764, 0.6264, 0.2024], ["Si", 0.9986, 0.2486, 0.1612], ["Ge", 0.2514, 0.0014, 0.1612], ["Si", 0.9986, 0.7486, 0.1612], ["Ge", 0.2514, 0.5014, 0.1612], ["Si", 0.4986, 0.2486, 0.1612], ["Ge", 0.7514, 0.0014, 0.1612], ["Si", 0.4986, 0.7486, 0.1612], ["Ge", 0.7514, 0.5014, 0.1612], ["Si", 0.1236, 0.1264, 0.1209], ["Si", 0.3764, 0.3736, 0.1209], ["Si", 0.1236, 0.6264, 0.1209], ["Si", 0.3764, 0.8736, 0.1209], ["Si", 0.6236, 0.1264, 0.1209], ["Si", 0.8764, 0.3736, 0.1209], ["Si", 0.6236, 0.6264, 0.1209], ["Si", 0.8764, 0.8736, 0.1209], ["Si", 0.0003, 0.0028, 0.0828], ["Si", 0.248, 0.2526, 0.0805], ["Si", 0.9906, 0.5084, 0.0851], ["Si", 0.2478, 0.752, 0.0817], ["Si", 0.4983, 0.0024, 0.0803], ["Si", 0.7516, 0.2455, 0.0792], ["Si", 0.4935, 0.5, 0.08], ["Si", 0.7451, 0.754, 0.0812], ["Ge", 0.1152, 0.3918, 0.0462], ["Si", 0.3642, 0.1145, 0.0406], ["Ge", 0.1275, 0.8838, 0.0422], ["Si", 0.3592, 0.6237, 0.0402], ["Ge", 0.6095, 0.3595, 0.0401], ["Si", 0.8954, 0.1305, 0.0399], ["Ge", 0.6192, 0.8735, 0.0371], ["Si", 0.868, 0.6231, 0.044], ["Si", 0.0175, 0.266, 0.0009], ["Ge", 0.2886, 0.9513, 0.995], ["Si", 0.002, 0.7458, 0.0092], ["Ge", 0.2013, 0.5312, 0.9954], ["Si", 0.4831, 0.2312, 0.9988], ["Ge", 0.787, 0.9865, 0.9991], ["Si", 0.5079, 0.713, 0.0017], ["Ge", 0.7314, 0.5013, 0.0024], ["N", 0.5633, 0.382, 0.5167], ["Si", 0.6864, 0.8958, 0.6674], ["Si", 0.7655, 0.9528, 0.5822], ["N", 0.9611, 0.7854, 0.7381], ["Al", 0.3194, 0.8451, 0.7818], ["O", 0.3291, 0.1869, 0.5306], ["N", 0.1254, 0.6026, 0.7077], ["Si", 0.3049, 0.2931, 0.7567], ["O", 0.3201, 0.4594, 0.5005], ["O", 0.3125, 0.0056, 0.4799], ["O", 0.5048, 0.8146, 0.8834], ["Al", 0.5156, 0.879, 0.837], ["O", 0.3401, 0.9952, 0.7576], ["Si", 0.8539, 0.799, 0.9358], ["O", 0.3013, 0.7841, 0.4482], ["Si", 0.0366, 0.9695, 0.4997], ["Si", 0.8651, 0.3787, 0.6069], ["O", 0.4786, 0.9336, 0.4327], ["N", 0.9986, 0.9117, 0.8154], ["Si", 0.8467, 0.2026, 0.4656], ["O", 0.9194, 0.3121, 0.839], ["O", 0.1416, 0.9369, 0.6048], ["Si", 0.8188, 0.2221, 0.5588], ["O", 0.9239, 0.8917, 0.9076], ["O", 0.7952, 0.8021, 0.6764], ["Si", 0.7106, 0.0045, 0.7444], ["Al", 0.4175, 0.532, 0.7042], ["N", 0.2152, 0.4518, 0.9516], ["O", 0.5148, 0.6844, 0.6227], ["Al", 0.2067, 0.0534, 0.7226], ["O", 0.8935, 0.5475, 0.8308], ["Si", 0.4413, 0.7701, 0.6532], ["O", 0.3281, 0.0895, 0.6031], ["O", 0.8899, 0.9619, 0.5054], ["O", 0.5903, 0.1629, 0.974], ["O", 0.4916, 0.4698, 0.6647], ["Si", 0.2027, 0.6623, 0.6672], ["Si", 0.5708, 0.9239, 0.527], ["N", 0.7023, 0.7577, 0.9337], ["O", 0.5847, 0.122, 0.8954], ["Si", 0.2326, 0.4702, 0.8163], ["O", 0.841, 0.3768, 0.655], ["Si", 0.1857, 0.5079, 0.7376], ["O", 0.2206, 0.9992, 0.9494], ["O", 0.9526, 0.4447, 0.9008], ["Si", 0.7567, 0.6119, 0.9205], ["Si", 0.5556, 0.8137, 0.9265], ["O", 0.3845, 0.2829, 0.9681], ["Si", 0.3899, 0.8872, 0.4671], ["O", 0.026, 0.7234, 0.5908], ["Si", 0.0949, 0.3083, 0.464], ["Si", 0.7826, 0.4918, 0.679], ["O", 0.0701, 0.9978, 0.7421], ["O", 0.6522, 0.9833, 0.4929], ["O", 0.4699, 0.8374, 0.5041], ["O", 0.9501, 0.4971, 0.599], ["O", 0.5801, 0.0396, 0.7579], ["N", 0.8599, 0.0741, 0.8656], ["O", 0.3608, 0.5487, 0.8184], ["Si", 0.762, 0.6239, 0.834], ["O", 0.7932, 0.2747, 0.9037], ["O", 0.6736, 0.8663, 0.5563], ["O", 0.5047, 0.2435, 0.5801], ["Si", 0.599, 0.0973, 0.8481], ["O", 0.2664, 0.3343, 0.8016], ["N", 0.7827, 0.8166, 0.4476], ["O", 0.7578, 0.0918, 0.5669], ["O", 0.0079, 0.1033, 0.9328], ["Si", 0.8455, 0.7188, 0.712], ["Si", 0.6226, 0.0721, 0.9377], ["N", 0.3511, 0.6734, 0.6799], ["Si", 0.4498, 0.0814, 0.7776], ["O", 0.4687, 0.7358, 0.9565], ["O", 0.1153, 0.0913, 0.512], ["O", 0.8436, 0.2305, 0.5118], ["Si", 0.1951, 0.4534, 0.5246], ["O", 0.7911, 0.7672, 0.8349], ["Si", 0.9754, 0.4452, 0.8532], ["O", 0.541, 0.4794, 0.5892], ["O", 0.0564, 0.9648, 0.4515], ["O", 0.9212, 0.3244, 0.9699], ["N", 0.16, 0.5504, 0.5556], ["O", 0.7128, 0.4659, 0.7213], ["O", 0.712, 0.5768, 0.8775], ["Si", 0.4597, 0.4319, 0.4894], ["O", 0.6067, 0.131, 0.4085], ["O", 0.208, 0.202, 0.7385], ["O", 0.4728, 0.4695, 0.4444], ["O", 0.6633, 0.9604, 0.8422], ["O", 0.6134, 0.6125, 0.0032], ["O", 0.5468, 0.9492, 0.9462], ["O", 0.1345, 0.7951, 0.6764], ["Si", 0.0708, 0.5837, 0.5927], ["O", 0.0537, 0.4423, 0.4473], ["N", 0.7732, 0.0344, 0.9466], ["N", 0.754, 0.4833, 0.9491], ["O", 0.138, 0.0231, 0.8762], ["Si", 0.0428, 0.8631, 0.5786], ["N", 0.3037, 0.4228, 0.7277], ["O", 0.3574, 0.8683, 0.6306], ["O", 0.0966, 0.6589, 0.9861], ["O", 0.1447, 0.6298, 0.417], ["Si", 0.654, 0.5697, 0.7518], ["N", 0.8214, 0.9732, 0.7738], ["Si", 0.1511, 0.0873, 0.9192], ["O", 0.25, 0.8859, 0.8266], ["O", 0.4333, 0.2203, 0.7626], ["N", 0.4587, 0.7737, 0.8003], ["Si", 0.1034, 0.7528, 0.722], ["O", 0.7019, 0.9521, 0.625], ["O", 0.161, 0.5811, 0.6309], ["Si", 0.2619, 0.9824, 0.6294], ["Si", 0.9691, 0.9204, 0.7653], ["Si", 0.5582, 0.5449, 0.6307], ["Si", 0.1246, 0.9404, 0.8383], ["O", 0.5506, 0.8452, 0.6769], ["Si", 0.4825, 0.6205, 0.7957], ["Si", 0.819, 0.2207, 0.8584], ["O", 0.9069, 0.9177, 0.5855], ["O", 0.9007, 0.8371, 0.982], ["Si", 0.2496, 0.1296, 0.4951], ["N", 0.2347, 0.2344, 0.4554], ["N", 0.4664, 0.0538, 0.8261], ["Si", 0.5862, 0.3616, 0.5651], ["O", 0.7172, 0.0084, 0.6982], ["O", 0.8856, 0.5911, 0.6918], ["N", 0.6445, 0.5772, 0.8033], ["O", 0.699, 0.5564, 0.6458], ["O", 0.1455, 0.5301, 0.7817], ["O", 0.2369, 0.0309, 0.6732], ["O", 0.1242, 0.4608, 0.8494], ["Si", 0.2435, 0.3046, 0.953], ["O", 0.1501, 0.2261, 0.9837], ["N", 0.9921, 0.2048, 0.4487], ["O", 0.8049, 0.0712, 0.448], ["O", 0.899, 0.663, 0.926], ["O", 0.7595, 0.2942, 0.4405], ["O", 0.2194, 0.2181, 0.9143], ["O", 0.6339, 0.6288, 0.4182], ["O", 0.083, 0.8703, 0.5319], ["O", 0.9338, 0.2558, 0.5884], ["Si", 0.7807, 0.9441, 0.4722], ["Al", 0.826, 0.9278, 0.8307], ["Si", 0.8577, 0.3795, 0.9302], ["N", 0.7375, 0.3433, 0.5774], ["Si", 0.4138, 0.1353, 0.5674], ["O", 0.4916, 0.0212, 0.5512], ["O", 0.7317, 0.6938, 0.741], ["N", 0.5009, 0.5763, 0.7476], ["Si", 0.8913, 0.0378, 0.9119], ["O", 0.6886, 0.2089, 0.8341], ["O", 0.1107, 0.3425, 0.5107], ["O", 0.2059, 0.7851, 0.7534]]}, "structure_after_r2scan": {"lattice_angstrom": [[10.99, 0.0, 0.0], [0.0, 10.99, 0.0], [0.0, 0.0, 34.092]], "sites_fractional": [["Si", 0.0367, 0.0889, 0.4194], ["Si", 0.2213, 0.1975, 0.4049], ["Si", 0.0513, 0.5192, 0.4048], ["Si", 0.2433, 0.739, 0.4067], ["Si", 0.5251, 0.0132, 0.3949], ["Si", 0.7158, 0.2291, 0.3987], ["Si", 0.5302, 0.5347, 0.4045], ["Si", 0.7377, 0.7404, 0.4089], ["Ge", 0.1369, 0.3647, 0.3642], ["Si", 0.374, 0.1224, 0.363], ["Ge", 0.129, 0.8732, 0.3639], ["Si", 0.3832, 0.6353, 0.3634], ["Ge", 0.6188, 0.383, 0.3616], ["Si", 0.8844, 0.1264, 0.3655], ["Ge", 0.6387, 0.8673, 0.3607], ["Si", 0.8837, 0.6242, 0.371], ["Si", 0.0006, 0.2512, 0.3229], ["Ge", 0.2499, 0.0008, 0.3218], ["Si", 0.9963, 0.7474, 0.3252], ["Ge", 0.2575, 0.5022, 0.3234], ["Si", 0.4948, 0.2515, 0.3226], ["Ge", 0.7603, 0.0035, 0.3223], ["Si", 0.5027, 0.7542, 0.3213], ["Ge", 0.7594, 0.5065, 0.324], ["Si", 0.1236, 0.1264, 0.2821], ["Si", 0.3764, 0.3736, 0.2821], ["Si", 0.1236, 0.6264, 0.2821], ["Si", 0.3764, 0.8736, 0.2821], ["Si", 0.6236, 0.1264, 0.2821], ["Si", 0.8764, 0.3736, 0.2821], ["Si", 0.6236, 0.6264, 0.2821], ["Si", 0.8764, 0.8736, 0.2821], ["Si", 0.9986, 0.0014, 0.2427], ["Si", 0.2514, 0.2486, 0.2427], ["Si", 0.9986, 0.5014, 0.2427], ["Si", 0.2514, 0.7486, 0.2427], ["Si", 0.4986, 0.0014, 0.2427], ["Si", 0.7514, 0.2486, 0.2427], ["Si", 0.4986, 0.5014, 0.2427], ["Si", 0.7514, 0.7486, 0.2427], ["Ge", 0.1236, 0.3736, 0.2024], ["Si", 0.3764, 0.1264, 0.2024], ["Ge", 0.1236, 0.8736, 0.2024], ["Si", 0.3764, 0.6264, 0.2024], ["Ge", 0.6236, 0.3736, 0.2024], ["Si", 0.8764, 0.1264, 0.2024], ["Ge", 0.6236, 0.8736, 0.2024], ["Si", 0.8764, 0.6264, 0.2024], ["Si", 0.9986, 0.2486, 0.1612], ["Ge", 0.2514, 0.0014, 0.1612], ["Si", 0.9986, 0.7486, 0.1612], ["Ge", 0.2514, 0.5014, 0.1612], ["Si", 0.4986, 0.2486, 0.1612], ["Ge", 0.7514, 0.0014, 0.1612], ["Si", 0.4986, 0.7486, 0.1612], ["Ge", 0.7514, 0.5014, 0.1612], ["Si", 0.1236, 0.1264, 0.1209], ["Si", 0.3764, 0.3736, 0.1209], ["Si", 0.1236, 0.6264, 0.1209], ["Si", 0.3764, 0.8736, 0.1209], ["Si", 0.6236, 0.1264, 0.1209], ["Si", 0.8764, 0.3736, 0.1209], ["Si", 0.6236, 0.6264, 0.1209], ["Si", 0.8764, 0.8736, 0.1209], ["Si", 0.9984, 0.0038, 0.083], ["Si", 0.2479, 0.2534, 0.0811], ["Si", 0.9916, 0.5064, 0.0846], ["Si", 0.2503, 0.7523, 0.0806], ["Si", 0.503, 0.9961, 0.0801], ["Si", 0.7507, 0.2457, 0.0791], ["Si", 0.4933, 0.5005, 0.0796], ["Si", 0.7458, 0.7535, 0.0806], ["Ge", 0.1165, 0.3904, 0.0452], ["Si", 0.3775, 0.1242, 0.0425], ["Ge", 0.1165, 0.8793, 0.0418], ["Si", 0.361, 0.6234, 0.0386], ["Ge", 0.6125, 0.3626, 0.0389], ["Si", 0.8925, 0.1287, 0.0392], ["Ge", 0.6216, 0.8704, 0.0348], ["Si", 0.8682, 0.6217, 0.0434], ["Si", 0.0181, 0.2601, 0.0015], ["Ge", 0.228, 0.0275, 0.0005], ["Si", 0.9993, 0.7388, 0.0062], ["Ge", 0.2042, 0.5267, 0.9957], ["Si", 0.4907, 0.2335, 0.9974], ["Ge", 0.7874, 0.9845, 0.9977], ["Si", 0.5104, 0.7117, 0.0001], ["Ge", 0.7336, 0.503, 0.0009], ["N", 0.564, 0.3839, 0.5144], ["Si", 0.6854, 0.9014, 0.6661], ["Si", 0.7643, 0.9619, 0.5816], ["N", 0.9659, 0.7927, 0.7342], ["Al", 0.3252, 0.8497, 0.7782], ["O", 0.3289, 0.1897, 0.53], ["N", 0.1279, 0.6062, 0.7045], ["Si", 0.3084, 0.2997, 0.7546], ["O", 0.3189, 0.4681, 0.5006], ["O", 0.3103, 0.01, 0.4778], ["O", 0.5048, 0.8177, 0.8819], ["Al", 0.5178, 0.8826, 0.8353], ["O", 0.3451, 0.0023, 0.7561], ["Si", 0.8508, 0.7966, 0.9336], ["O", 0.3012, 0.7861, 0.448], ["Si", 0.0359, 0.9738, 0.4989], ["Si", 0.8655, 0.3864, 0.6049], ["O", 0.4765, 0.9333, 0.4313], ["N", 0.0006, 0.9081, 0.8137], ["Si", 0.8451, 0.2096, 0.4652], ["O", 0.9251, 0.3128, 0.8374], ["O", 0.1424, 0.946, 0.6034], ["Si", 0.8174, 0.2289, 0.5581], ["O", 0.9213, 0.8877, 0.9051], ["O", 0.795, 0.8074, 0.6731], ["Si", 0.7134, 0.0107, 0.7438], ["Al", 0.4214, 0.5373, 0.7013], ["N", 0.2068, 0.4392, 0.9528], ["O", 0.5197, 0.6924, 0.6201], ["Al", 0.2111, 0.0582, 0.722], ["O", 0.8957, 0.5478, 0.8292], ["Si", 0.4423, 0.7748, 0.6507], ["O", 0.3295, 0.0955, 0.6024], ["O", 0.8894, 0.9678, 0.5035], ["O", 0.5965, 0.1636, 0.973], ["O", 0.4972, 0.4759, 0.662], ["Si", 0.2045, 0.6638, 0.6636], ["Si", 0.5721, 0.9309, 0.5261], ["N", 0.6996, 0.7541, 0.9319], ["O", 0.5893, 0.1238, 0.8945], ["Si", 0.2357, 0.4774, 0.8138], ["O", 0.845, 0.3829, 0.6529], ["Si", 0.1896, 0.5143, 0.7351], ["O", 0.2289, 0.9964, 0.9496], ["O", 0.9586, 0.4447, 0.8992], ["Si", 0.7569, 0.6082, 0.9188], ["Si", 0.5537, 0.815, 0.9254], ["O", 0.387, 0.2738, 0.9664], ["Si", 0.3896, 0.8916, 0.4668], ["O", 0.0192, 0.7343, 0.5911], ["Si", 0.0962, 0.3154, 0.4648], ["Si", 0.7862, 0.4993, 0.6761], ["O", 0.0749, 0.0045, 0.7421], ["O", 0.6508, 0.9891, 0.4908], ["O", 0.4707, 0.8435, 0.5034], ["O", 0.949, 0.5049, 0.5959], ["O", 0.5843, 0.05, 0.7573], ["N", 0.8672, 0.0743, 0.8639], ["O", 0.3641, 0.5551, 0.8155], ["Si", 0.764, 0.6242, 0.8325], ["O", 0.8016, 0.2732, 0.9025], ["O", 0.6764, 0.8736, 0.5546], ["O", 0.5044, 0.2511, 0.5787], ["Si", 0.6036, 0.0993, 0.847], ["O", 0.2669, 0.3409, 0.7992], ["N", 0.7832, 0.8247, 0.4449], ["O", 0.7541, 0.0995, 0.5651], ["O", 0.0127, 0.0921, 0.9322], ["Si", 0.8488, 0.7261, 0.7088], ["Si", 0.626, 0.0717, 0.9365], ["N", 0.3527, 0.6751, 0.676], ["Si", 0.4529, 0.0888, 0.7769], ["O", 0.4638, 0.7419, 0.956], ["O", 0.1143, 0.0963, 0.5103], ["O", 0.842, 0.2376, 0.5109], ["Si", 0.192, 0.4657, 0.5241], ["O", 0.7933, 0.7671, 0.8343], ["Si", 0.9793, 0.4468, 0.8515], ["O", 0.5407, 0.4888, 0.586], ["O", 0.0557, 0.971, 0.4498], ["O", 0.9344, 0.3189, 0.9674], ["N", 0.1479, 0.5737, 0.5499], ["O", 0.7169, 0.4734, 0.7183], ["O", 0.7136, 0.5732, 0.8757], ["Si", 0.4573, 0.4369, 0.4889], ["O", 0.607, 0.1315, 0.4074], ["O", 0.2133, 0.2085, 0.7358], ["O", 0.4678, 0.4741, 0.4433], ["O", 0.6668, 0.962, 0.841], ["O", 0.6098, 0.606, 0.997], ["O", 0.5483, 0.9506, 0.9453], ["O", 0.1367, 0.797, 0.672], ["Si", 0.0664, 0.5952, 0.5901], ["O", 0.0554, 0.4483, 0.4471], ["N", 0.776, 0.0318, 0.9451], ["N", 0.761, 0.4795, 0.948], ["O", 0.1454, 0.009, 0.876], ["Si", 0.0412, 0.8725, 0.5784], ["N", 0.3075, 0.4289, 0.7254], ["O", 0.3587, 0.8731, 0.6278], ["O", 0.0991, 0.6545, 0.9848], ["O", 0.1453, 0.6317, 0.4143], ["Si", 0.6584, 0.5765, 0.7491], ["N", 0.8254, 0.9762, 0.7724], ["Si", 0.1536, 0.0784, 0.9173], ["O", 0.2536, 0.8873, 0.8227], ["O", 0.4364, 0.2277, 0.7619], ["N", 0.4646, 0.7801, 0.7973], ["Si", 0.1081, 0.7584, 0.7181], ["O", 0.6987, 0.9609, 0.6238], ["O", 0.1624, 0.5855, 0.6266], ["Si", 0.2633, 0.9873, 0.6285], ["Si", 0.9728, 0.9238, 0.7635], ["Si", 0.5615, 0.5522, 0.6279], ["Si", 0.1274, 0.9339, 0.8363], ["O", 0.5499, 0.8498, 0.6752], ["Si", 0.4871, 0.6267, 0.7928], ["Si", 0.8255, 0.2206, 0.8571], ["O", 0.9069, 0.932, 0.5843], ["O", 0.9024, 0.8321, 0.9794], ["Si", 0.2499, 0.1339, 0.4946], ["N", 0.2342, 0.2402, 0.4551], ["N", 0.4705, 0.0584, 0.8251], ["Si", 0.5858, 0.3685, 0.5633], ["O", 0.7171, 0.011, 0.6975], ["O", 0.8891, 0.5991, 0.6882], ["N", 0.6485, 0.5817, 0.8005], ["O", 0.7036, 0.5609, 0.6419], ["O", 0.1494, 0.5375, 0.779], ["O", 0.2396, 0.0335, 0.6725], ["O", 0.1275, 0.4667, 0.8471], ["Si", 0.246, 0.2965, 0.9525], ["O", 0.1553, 0.2034, 0.9861], ["N", 0.991, 0.2144, 0.4485], ["O", 0.8062, 0.0781, 0.4466], ["O", 0.8982, 0.6615, 0.9237], ["O", 0.7587, 0.2991, 0.4389], ["O", 0.2178, 0.2113, 0.9142], ["O", 0.6327, 0.6325, 0.4177], ["O", 0.0814, 0.8759, 0.5312], ["O", 0.9338, 0.2625, 0.5866], ["Si", 0.7798, 0.9501, 0.4707], ["Al", 0.829, 0.927, 0.8291], ["Si", 0.8661, 0.3779, 0.9288], ["N", 0.7372, 0.3508, 0.5757], ["Si", 0.4146, 0.1415, 0.567], ["O", 0.4929, 0.0285, 0.5499], ["O", 0.7359, 0.7006, 0.7382], ["N", 0.5055, 0.583, 0.7446], ["Si", 0.8934, 0.0341, 0.91], ["O", 0.6945, 0.2103, 0.8332], ["O", 0.1118, 0.35, 0.5111], ["O", 0.2137, 0.7919, 0.7484]]}, "definitions": "The barrier for holes is the channel's valence edge less the insulator's, and that for electrons is the insulator's conduction edge less the channel's. By our own rule, the glass's valence edge passes over one filled level for every 20 anions, which in oxides usually puts it 0.2 to 0.7 eV under the highest, and with nitrogen can put it further. Its conduction edge passes over up to as many empty levels that are spread over fewer than ten atoms.", "notes_on_the_results": {"why_null": "Most of this design's stacks have no gap, so charge can cross their interfaces and pin the line-up. The mean barriers are left null, as are those of each stack with no gap."}, "run_times": ["r²SCAN and HSE06 on the channel's crystal in our DFT code (8 atoms): 120 s on 16 vCPUs (Intel Xeon).", "melt, quench and vibrations of the glass with PET-MAD, 6 runs (119 atoms): 1,418 to 2,712 s each on 4 vCPUs (AMD EPYC, Intel Xeon).", "r²SCAN relaxation of the glass in our DFT code, 6 runs (119 atoms): 96 to 355 s each on 16 vCPUs (AMD EPYC, Intel Xeon).", "levels of the glass in our DFT code, once with HSE06 and twice with dielectric-dependent PBE0, 6 runs (119 atoms): 161 to 348 s each on 16 vCPUs (AMD EPYC, Intel Xeon).", "melt and quench of the insulator on the channel with PET-MAD, 10 runs (241 atoms): 651 to 1,617 s each on 16 vCPUs (AMD EPYC, Intel Xeon).", "r²SCAN relaxation of the stack in our DFT code, 10 runs (241 atoms): 133 to 693 s each on 16 vCPUs (Intel Xeon)."]}